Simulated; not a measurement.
{"formula": "K2PtAs2", "space_group": "Cmcm", "property": "refractive index and optical absorption", "method": {"name": "r²SCAN+rVV10 by independent particles, moved to HSE06's gap, without excitons, local fields, phonons or spin–orbit coupling", "program": "dft", "known_error": "In our tests on 54 crystals with direct gaps over 1.2 eV, it missed the refractive index measured below the gap by 3% on average, while Abbe numbers were about a quarter too high, and absorption near the edge was often only half the measured."}, "notes": ["The onsets share the error of HSE06's gap. In our tests on nine compounds of Pd, Pt or Ir without moments, none an oxide, fluoride or chloride, HSE06 missed the measured gap by 0.3 eV on average, either way.", "Coordinates of k are in the reciprocal axes of the conventional cell."], "caution": "Some of these results are doubtful; see the notes after them.", "values": {"refractive_index_at_long_wavelengths": 3.05, "electronic_permittivity": 9.32, "refractive_index_at_589_nm": 4.08, "refractive_index_at_589_nm_by_polarisation": {"along a": 3.68, "along b": 3.9, "along c": 4.68}, "birefringence_at_long_wavelengths": 0.469, "birefringence_at_589_nm": 1.002, "abbe_number": null, "onset_of_direct_absorption_at_1_per_μm_eV": 1.46, "onset_above_band_gap_eV": 0.61, "onset_of_direct_absorption_at_10_per_μm_eV": 1.85, "direct_absorption_at_589_nm_per_μm": 27, "efficiency_of_an_ideal_solar_cell_0.5_μm_thick_by_direct_absorption_percent": 17.7}, "structure": {"cell": {"a": 6.339, "b": 14.304, "c": 6.02}, "sites": [["K", "4c", 0, 0.203, 0.25], ["K", "4c", 0, 0.5806, 0.25], ["Pt", "4a", 0, 0, 0], ["As", "8g", 0.1913, 0.888, 0.25]], "relaxed_in": "r²SCAN+rVV10", "starting_structure": "a calculated one from the Materials Project"}, "ground_state": {"method": "r²SCAN+rVV10", "program": "dft", "energy_above_hull_meV_per_atom": 8, "magnetic_order": "none"}, "notes_on_the_results": {"notes": ["Every transition is moved up by 0.54 eV, which makes the least direct gap 0.86 eV, as in HSE06. That is also its band gap, to within 0.02 eV.", "The transition across r²SCAN+rVV10's least direct gap, at a point near k = (0.49, 0.01, 0), is forbidden or nearly so: its Kane energy 2|p|²/m is under 0.01 eV. The first transition at that point whose mean Kane energy is 1 eV or more lies 1.00 eV higher.", "Direct absorption that is under 1 per μm, but can still matter in a thick piece, begins at the least direct gap of 0.86 eV.", "Some polarisation reaches 1 per μm at 1.33 eV, and at 1.68 eV all of them do, a spread of 0.36 eV. By axis, it is first reached at 1.68 eV along a, 1.33 eV along b and 1.46 eV along c.", "Up to 8 eV, the mean ε₂, smoothed, has peaks of 14 at 2.4 eV and 6.0 at 4.8 eV.", "Light of 589 nm lies above the direct gap, so the index there is the real part of a complex one, which we haven't tested and which can change fast with the wavelength. The mean index doesn't rise from 656 nm to 486, where it is 4.22 and 2.89, so it has no Abbe number.", "Sunlight (AM1.5G) offers 52.2 mA/cm² above the band gap of 0.86 eV, of which a film 500 nm thick on a mirror, with no reflection at its front, absorbs 34.2. With only the radiative loss of a perfect absorber with that gap, a film's efficiency would be 17.7%. That is as uncertain as the absorption near the edge.", "The shift exceeds the gap that it corrects, so the strength of the absorption near the edge is uncertain. If p, d or f levels of Pt form a band edge, spin–orbit coupling mixes them, which can brighten a weak or forbidden transition, though not one that parity forbids, and can shrink the spread between polarisations.", "The remaining notes are on the crystal's structure and ground state.", "In r²SCAN+rVV10, a gap as narrow as this crystal's is often half the real one, or less."]}, "run_times": {"this_property": ["HSE06 single point with band energies, 3 runs (10 atoms, 75 k-points): from 38 s (bands at 6 k-points) to 53 s (bands at 14 k-points) on 16 vCPUs (AMD EPYC), summing to 2.3 min.", "r²SCAN+rVV10 single point with independent-particle optics, 2 runs (10 atoms, 120 k-points): 43 s (1 k-point for the optics, 24 empty bands) and 31 min (60 empty bands) on 4 vCPUs (AMD EPYC).", "Together these used 2.7 vCPU-hours."]}}